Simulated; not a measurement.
{"step": "Si3H8* → SiH3SiH2* + SiH3*", "covered_by": "PF3*, 5 in the cell, or 4.0 a nm²", "face": "tetragonal MoSi₂(112)", "about": "Part of a network of reactions for the thermal atomic layer deposition of MoSi2 on itself. The slab was cut from the crystal at rev-vdW-DF2's lattice (a = 3.215, c = 7.867 Å), and is 8.3 Å thick, with its lowest 57% of atoms held and Si outermost. In rev-vdW-DF2 it had the lowest surface energy of 19 endings of 9 low-index faces that aren't polar, each in its smallest cell, at chemical potentials midway between those of the film's equilibria with its two neighbouring solids. In rev-vdW-DF2's tests of this slab with Cl, CO and an adatom, a finer k-mesh than the energies' moved an energy of adsorption by up to 0.02 eV (1.8%), a wider cell (where the site was the same) by 0.03 eV (2.3%), and more held layers by 0.09 eV (7.4%), where the percentages are of those energies' mean size. Its outer atoms shift off their symmetric places, in patterns that lie within 0.02 eV a cell of one another. The film is taken to be this form of the crystal, though it may grow in another, or be amorphous.", "method": "Plane-wave PAW DFT in our DFT code. rev-vdW-DF2 made the structures and vibrations, from starts that learned potentials proposed, and r²SCAN+rVV10, optB88-vdW and RPBE are single points on those structures. optB88-vdW is close kin to rev-vdW-DF2, so their agreement shows little. RPBE has no dispersion, so it binds large fragments too weakly, to the slab and to each other. A star marks what is adsorbed. Energies are electronic, with no zero-point energy unless they say so. PET-MAD ran with D3 dispersion. The slab is Mo24Si60, with its lowest 48 atoms held, in a cell of 1.24 nm² by 30 Å, with a dipole correction. Its k-mesh is 2×2 shifted for structures and 3×3 for energies, which are extrapolated from a Gaussian smearing of 0.2 eV. Each energy had a search for lower electronic states. rev-vdW-DF2's also tested for a magnet, and the other methods have spin only where it found one. In a bond or a structure the slab's atoms are marked (s) and the layer's (l), and z is from the slab's highest atom under the layer alone. Atoms count as bonded within 1.22 times the sum of their covalent radii plus 0.1 Å, and hollows of different stacking aren't told apart. Wavenumbers are with the slab held still, so by the reduced mass the stretch of a bond to one of its atoms is too low, by up to about half where that atom is much the lighter. The layer is held still too, so the stretch of a heavy atom's bond to one of its light atoms can be several times too low. The layer's copies are spectators, and whatever the equation names is added to them. Every structure has that same count, which stay whole on the slab but are arranged anew, and its energy is taken against the layer alone, as its own search arranged it, which needn't be the lowest way. What is added can squeeze the spectators into the rest of a small cell, which can cost more than on a wide face at this coverage. Only a metal atom that is added, bare or in a complex, may bond to spectators, and not if one of its ligands is their like. Any other bond to one counts as another species, and so as another step. Whether such a layer would form, or last at a process's temperature, isn't tested here. Each reactant and product is at its lowest found, in a cell of its own with the whole layer. But Si3H8* was sought by landing the free molecule, so a lower form may lie behind a barrier. A path may pass through such a form, and the values still count from the given one.", "the_layer_alone_in_rev-vdW-DF2": {"copies_by_their_bonds": {"P to 1 Si": 3, "P to 1 Mo and 1 Si": 2}}, "search": "The learned potential PET-MAD began 36 scans and 80 guesses with the bonds half made, tried tops in 64 further arrangements of the spectators, and refined the lowest.", "known_errors": ["Against 15 barriers of small molecules on Ru, Rh, Ir and NiAl, derived from measurements (three are those of functionals that match molecular beams, one of them RPBE), the mean absolute error was 0.41 eV (46% of the mean size) in rev-vdW-DF2, 0.50 (55%) in r²SCAN+rVV10, 0.35 (39%) in optB88-vdW and 0.16 (18%) in RPBE. On average rev-vdW-DF2 put the 7 from the gas 0.56 eV (77%) too low, the 5 splittings on the surface 0.29 eV (31%) too low and the 3 recombinations 0.28 eV (22%) too high. In rev-vdW-DF2, 29 differences between them of over 0.2 eV (0.87 on average) were 58% off, and 86% had the right sign. So rev-vdW-DF2 missed our pass mark (0.2 eV and 25%, with differences under 50% off and 85% right in sign). RPBE met it. Trends between faces are barely tested. No measured case had a halogen, a precursor or a large ligand, or was on Mo or a silicide.", "That check is of clean faces. Among spectators only two values were checked, water's binding among O on Ru and CO's barrier to burning among O on Rh (with 0.44 of a layer, against the measured 0.5), and the mean absolute error was 0.18 eV (20% of the mean size) in rev-vdW-DF2, 0.33 (37%) in r²SCAN+rVV10, 0.18 (21%) in optB88-vdW and 0.27 (30%) in RPBE. These are too few for a pass.", "A lower arrangement may exist. A fragment that is no step's reactant has seldom had such a start.", "Of 161 random states and tops on covered faces, a search twice as long from another seed found one lower by over 0.1 eV for 29 (18%), by 1.12 eV at most, and only a higher one for 25. It found one for 1 of the 2 that had none.", "In 14 random cases with no spin in the narrower cells, VASP's r²SCAN+rVV10 gave the saddles' heights over their two ends within 0.008 eV of this program's on average (1.0% of their mean size), and 0.04 eV at worst."], "outcome": "Its barrier is unknown, which doesn't show that the step is slow. At the top that was found, a spectator had reacted or been pushed off, or an atom of the slab had left its site. That may mean that the layer leaves it no room or reacts with it, or only that the search failed.", "reaction_energy_eV": {"covered": {"r²SCAN+rVV10": -1.73, "optB88-vdW": -1.4, "RPBE": -0.97, "signs": "agree"}, "clean": {"rev-vdW-DF2": -1.31, "r²SCAN+rVV10": -1.47, "optB88-vdW": -1.29, "RPBE": -1.36}}, "doubts": ["Some of these results are doubtful; see the notes after them."], "notes_on_the_results": {"doubts": ["Si3H8*, with the layer, moves an atom of the slab by about 1.22 Å, so it doesn't simply lie on the face as that was cut.", "In rev-vdW-DF2 3 of 6 starts of Si3H8* didn't stay as they were. The lowest of those bonded to a spectator, or changed or pushed off one, 0.39 eV above the given state.", "SiH3SiH2*, with the layer, moves an atom of the slab by about 1.3 Å, so it doesn't simply lie on the face as that was cut.", "In rev-vdW-DF2 1 of 4 starts of SiH3SiH2* didn't stay as they were. The lowest of those bonded to a spectator, or changed or pushed off one, 0.36 eV above the given state.", "SiH3*, with the layer, moves an atom of the slab by about 1.31 Å, so it doesn't simply lie on the face as that was cut.", "In rev-vdW-DF2 2 of 5 starts of SiH3* didn't stay as they were. The lowest of those bonded to a spectator, or changed or pushed off one, 0.05 eV below the given state, which may be short-lived."]}, "run_times": ["a search for a fragment's layers with the learned potential PET-MAD (112 atoms): 2,084 s on 16 vCPUs (AMD EPYC).", "anneals by molecular dynamics, and relaxations with a learned potential, and not DFT (104 atoms): 115 s on one shared H100.", "relaxations with a learned potential, and not DFT (104 atoms): 2 s on one shared H100.", "rev-vdW-DF2 relaxation of a slab in our DFT code, 4 runs (104 atoms): 227 to 426 s each on 16 vCPUs (AMD EPYC).", "rev-vdW-DF2 single point on a slab in our DFT code, with a search for lower electronic states, 4 runs (104 to 115 atoms): 51 to 736 s each on 16 vCPUs (AMD EPYC, Intel Xeon).", "a search for a fragment's poses with the learned potential PET-MAD (95 atoms): 628 s on 16 vCPUs (AMD EPYC).", "a search for a step's saddles with the learned potential PET-MAD, 2 runs (95 to 115 atoms): 2,230 to 5,127 s each on 16 vCPUs (Intel Xeon).", "a search for a fragment's poses among spectators with the learned potential PET-MAD (115 atoms): 769 s on 16 vCPUs (AMD EPYC).", "rev-vdW-DF2 search for a saddle and its ends in our DFT code, with the learned potential PET-MAD choosing the steps (115 atoms): 4,085 s on 16 vCPUs (Intel Xeon).", "r²SCAN+rVV10 single point on a slab in our DFT code, with a search for lower electronic states, 2 runs (104 to 115 atoms): 146 to 345 s each on 16 vCPUs (AMD EPYC, Intel Xeon).", "optB88-vdW single point on a slab in our DFT code, with a search for lower electronic states, 2 runs (104 to 115 atoms): 58 to 118 s each on 16 vCPUs (AMD EPYC, Intel Xeon).", "RPBE single point on a slab in our DFT code, with a search for lower electronic states, 2 runs (104 to 115 atoms): 60 to 65 s each on 16 vCPUs (Intel Xeon).", "rev-vdW-DF2 relaxation of a held top in our DFT code, with the learned potential PET-MAD choosing the steps (115 atoms): 293 s on 16 vCPUs (AMD EPYC).", "rev-vdW-DF2 force constants of an adsorbate by finite differences in our DFT code, 2 runs (115 atoms): 615 to 1,271 s each on 16 vCPUs (Intel Xeon)."]}